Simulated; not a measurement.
{"series": "MoH2(EtCp)2* → MoH2(EtCp)* + (EtCp)* (EtCp is ethylcyclopentadienyl, C7H9) on Mo(110)", "what_changes": "the layer that covers the face", "about": "These values are gathered from the members' own records, and the series may have further members that aren't given here. A pair of members is compared in the methods that have both. The methods disagree on it if two put it in opposite orders, each by more than any stated margin, and it's otherwise too close to tell if one is within that margin. Signs are counted likewise. A percentage is null where the mean size is within the margin. Agreement between methods doesn't show that they're right.", "quantities": [{"quantity": "the top above the free molecule, in eV", "methods_and_checks": ["Plane-wave PAW DFT. rev-vdW-DF2 made the structures and vibrations, from starts that learned potentials proposed, and r²SCAN+rVV10, optB88-vdW and RPBE are single points on those structures. optB88-vdW is close kin to rev-vdW-DF2, so their agreement shows little. RPBE has no dispersion, so it binds large fragments too weakly, to the slab and to each other. A star marks what is adsorbed. Energies are electronic, with no zero-point energy unless they say so. PET-MAD ran with D3 dispersion. A covered cell keeps its whole layer, and no barrier to getting through that is counted. Against 15 barriers of small molecules on Ru, Rh, Ir and NiAl, derived from measurements (three are those of functionals that match molecular beams, one of them RPBE), the mean absolute error was 0.41 eV (46% of the mean size) in rev-vdW-DF2, 0.50 (55%) in r²SCAN+rVV10, 0.35 (39%) in optB88-vdW and 0.16 (18%) in RPBE. On average rev-vdW-DF2 put the 7 from the gas 0.56 eV (77%) too low, the 5 splittings on the surface 0.29 eV (31%) too low and the 3 recombinations 0.28 eV (22%) too high. In rev-vdW-DF2, 29 differences between them of over 0.2 eV (0.87 on average) were 58% off, and 86% had the right sign. So rev-vdW-DF2 missed our pass mark (0.2 eV and 25%, with differences under 50% off and 85% right in sign). RPBE met it. Trends between faces are barely tested. No measured case had a halogen, a precursor or a large ligand, or was on Mo or a silicide. That check is of clean faces. Among spectators only two values were checked, water's binding among O on Ru and CO's barrier to burning among O on Rh (with 0.44 of a layer, against the measured 0.5), and the mean absolute error was 0.18 eV (20% of the mean size) in rev-vdW-DF2, 0.33 (37%) in r²SCAN+rVV10, 0.18 (21%) in optB88-vdW and 0.27 (30%) in RPBE. These are too few for a pass."], "members": [{"member": "none", "rev-vdW-DF2": -4.41, "r²SCAN+rVV10": -4.84, "optB88-vdW": -4.31, "RPBE": -1.75}, {"member": "(EtCp)*, 3 in the cell, or 1.7 a nm² (EtCp is ethylcyclopentadienyl, C7H9)", "note": "On the lowest proposed path DFT couldn't converge this step's saddle, so the barrier is only an estimate, which may be too high or too low. Its own record lists doubts.", "rev-vdW-DF2": -3.2, "r²SCAN+rVV10": -3.68, "optB88-vdW": -3.25, "RPBE": 0.35}, {"member": "CO*, 16 in the cell, or 9.1 a nm²", "note": "On the lowest proposed path DFT found no saddle, and its start relaxed straight to the products. Its own record lists doubts.", "rev-vdW-DF2": -2.2, "r²SCAN+rVV10": -2.6, "optB88-vdW": -2.04, "RPBE": 2.25}, {"member": "H*, 16 in the cell, or 9.1 a nm²", "note": "On the lowest proposed path DFT couldn't converge this step's saddle, so the barrier is only an estimate, which may be too high or too low. Its own record lists doubts.", "rev-vdW-DF2": -3.87, "r²SCAN+rVV10": -4.3, "optB88-vdW": -3.79, "RPBE": -1.25}, {"member": "NH*, 16 in the cell, or 9.1 a nm²", "note": "Its own record lists doubts. ", "rev-vdW-DF2": -1.88, "r²SCAN+rVV10": -2.23, "optB88-vdW": -1.82, "RPBE": 1.4}, {"member": "O*, 16 in the cell, or 9.1 a nm²", "note": "Its own record lists doubts.", "rev-vdW-DF2": -3.34, "r²SCAN+rVV10": -3.75, "optB88-vdW": -3.2, "RPBE": -0.39}], "agreement": {"margin": 0.05, "all methods but RPBE": {"on_each_member's_sign": {"agree": 6, "disagree": 0}, "on_each_pair's_order": {"agree": 14, "disagree": 0, "too_close_to_tell": 1}}, "all methods": {"on_each_member's_sign": {"agree": 3, "disagree": 3}, "on_each_pair's_order": {"agree": 13, "disagree": 1, "too_close_to_tell": 1}}, "r²SCAN+rVV10 against rev-vdW-DF2": {"on_each_member's_sign": {"agree": 6, "disagree": 0}, "on_each_pair's_order": {"agree": 15, "disagree": 0}, "mean_difference": -0.417, "mean_absolute_difference_as_percent_of_the_mean_size": 13.2, "mean_absolute_difference_in_changes_between_members_as_percent_of_their_mean_size": 4.3}, "optB88-vdW against rev-vdW-DF2": {"on_each_member's_sign": {"agree": 6, "disagree": 0}, "on_each_pair's_order": {"agree": 14, "disagree": 0, "too_close_to_tell": 1}, "mean_difference": 0.0817, "mean_absolute_difference_as_percent_of_the_mean_size": 3.1, "mean_absolute_difference_in_changes_between_members_as_percent_of_their_mean_size": 7.4}, "RPBE against rev-vdW-DF2": {"on_each_member's_sign": {"agree": 3, "disagree": 3}, "on_each_pair's_order": {"agree": 14, "disagree": 1}, "mean_difference": 3.25, "mean_absolute_difference_as_percent_of_the_mean_size": 103.2, "mean_absolute_difference_in_changes_between_members_as_percent_of_their_mean_size": 68.3}}}]}